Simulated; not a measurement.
{"formula": "Zr6MoIn", "space_group": "R-3", "property": "Bader charges", "method": {"name": "r²SCAN, with Bader's analysis of the density", "program": "our DFT code", "known_error": "In our tests on over 100 crystals, our DFT code's and VASP's mean charges of an element differed by 0.01 e in the median, and by about 0.3 e at most, in perchlorates, where our DFT code's match a calculation with all the electrons."}, "notes": ["A Bader charge is not an oxidation state: in a salt it's usually smaller, and in an alloy it also counts how the atoms share the space.", "Our own script averages the atoms' charges, and gives any maximum of the density on a bond between two like atoms of a non-metal or metalloid to those atoms.", "Electrons between the atoms, as in an electride, count as an atom's unless the density has a maximum there."], "structure": {"cell": {"a": 8.184, "c": 9.086}, "sites": [["Zr", "18f", 0.0176, 0.2404, 0.2244], ["Mo", "3a", 0, 0, 0], ["In", "3b", 0, 0, 0.5]], "relaxed_in": "r²SCAN", "starting_structure": "a calculated one from the Alexandria database"}, "values": {"mean_charges_e": {"Zr": 0.57, "Mo": -1.91, "In": -1.52}, "mean_basin_volumes_Å3": {"Zr": 19.7, "Mo": 28.4, "In": 29.0}}, "ground_state": {"method": "r²SCAN", "program": "our DFT code", "energy_above_hull_meV_per_atom": 104, "magnetic_order": "none"}, "run_times": {"this_property": ["Our DFT code, r²SCAN single point with Bader charges (8 atoms, 540 k-points): 67 s on 4 vCPUs (Intel Xeon)."]}}